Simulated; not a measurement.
{"formula": "NaBi(SeO4)2", "space_group": "C2/m", "property": "refractive index and optical absorption", "method": {"name": "r²SCAN with spin–orbit coupling, by independent particles, with the shift that would give HSE06's gap without the coupling, and without excitons, local fields or phonons", "program": "dft", "known_error": "In our tests it missed 15 measured gaps of compounds of Tl, Pb or Bi by 0.4 eV on average, mostly too low, and eight refractive indices were 4% too high."}, "notes": ["Each transition is smeared by 0.1 eV, which limits how well an onset is placed.", "The remaining notes are on the crystal's structure and ground state.", "With spin–orbit coupling a gap in r²SCAN is usually too narrow, so it needn't be nearer the real one than the gap without."], "structure": {"cell": {"a": 8.613, "b": 5.729, "c": 7.567, "beta": 90.36}, "sites": [["Na", "2a", 0, 0, 0], ["Bi", "2c", 0, 0, 0.5], ["Se", "4i", 0.364, 0, 0.2518], ["O", "4i", 0.26, 0, 0.0754], ["O", "4i", 0.2669, 0, 0.4408], ["O", "8j", 0.0232, 0.2636, 0.7413]], "relaxed_in": "r²SCAN", "starting_structure": "a calculated one, made by putting other elements into a structure from the Materials Project or the Crystallography Open Database and relaxing it with the learned potential PET-OMat"}, "values": {"refractive_index_at_long_wavelengths": 1.84, "electronic_permittivity": 3.38, "refractive_index_at_589_nm": 1.89, "refractive_index_at_589_nm_by_polarisation": {"at 12° from a": 1.87, "along b": 1.87, "at 12° from c": 1.92}, "birefringence_at_long_wavelengths": 0.046, "birefringence_at_589_nm": 0.047, "abbe_number": 24, "onset_of_direct_absorption_at_1_per_μm_eV": 4.44, "onset_above_band_gap_eV": 0.3, "onset_of_direct_absorption_at_10_per_μm_eV": 4.53, "direct_absorption_at_589_nm_per_μm": 0, "efficiency_of_an_ideal_solar_cell_0.5_μm_thick_by_direct_absorption_percent": 0.0}, "ground_state": {"method": "r²SCAN", "program": "dft", "energy_above_hull_meV_per_atom": 23, "magnetic_order": "none"}, "notes_on_the_results": {"notes": ["Every transition is moved up by 0.98 eV, which without the coupling would make the least direct gap 4.93 eV, as in HSE06. The coupling narrows r²SCAN's least direct gap by 0.49 eV, to 3.46 eV, which the shift makes 4.44 eV. It narrows r²SCAN's band gap by 0.50 eV, and the same change turns the 4.63 eV in HSE06 into 4.13 eV.", "The polarisations' onsets lie close together: their spread, from where one reaches 1 per μm to where all do, is 0.02 eV.", "Up to 11 eV, the mean ε₂, smoothed by 0.1 eV, has peaks of 3.3 at 4.7 eV, 3.9 at 6.6 eV, 3.3 at 7.9 eV and 4.0 at 10.0 eV.", "Without the coupling, by the same functional and shift, absorption would reach 1 per μm at 4.93 eV, which is 0.30 eV above its band gap of 4.63 eV; the spread between polarisations would be 0.18 eV; the index at 589 nm would be 1.85; the Abbe number would be 30.4; a film's efficiency would be 0.0%.", "HSE06's own gap with the coupling is 4.03 eV, where this spectrum takes 4.13.", "The remaining notes are on the crystal's structure and ground state.", "The crystal lies 23 meV per atom above another structure of this formula, one from OQMD in space group I-4.", "Without spin–orbit coupling, a wide gap in r²SCAN of an oxide of Bi is typically within about 10% of the measured edge of absorption."]}, "run_times": {"this_property": ["r²SCAN single point (12 atoms, 48 k-points): 12 s on 4 vCPUs (Intel Xeon).", "HSE06 single point with band energies (12 atoms, 36 k-points, bands at 6 k-points): 9 s on 16 vCPUs (AMD EPYC).", "r²SCAN+SOC single point with band energies (12 atoms, 48 k-points, with a search for the band edges over many further k-points): 6 s on 16 vCPUs (AMD EPYC).", "r²SCAN+SOC single point with independent-particle optics (12 atoms, 108 k-points, 2,916-point k-mesh for the optics, 184 bands): 5.6 min on 16 vCPUs (AMD EPYC).", "r²SCAN single point with independent-particle optics (12 atoms, 108 k-points, 2,916-point k-mesh for the optics, 92 bands): 75 s on 16 vCPUs (Intel Xeon).", "r²SCAN single point with independent-particle optics (12 atoms, 96 k-points, 48-point k-mesh for the optics, 92 bands, k·p interpolation between the k-points): 39 s on 4 vCPUs (Intel Xeon).", "Together these used 1.9 vCPU-hours."]}}